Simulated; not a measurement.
{"series": "Li on Si's site in different crystals, at a charge of 0, as a scatterer of heat", "what_changes": "the host, in order of its own conductivity", "about": "These values are gathered from the members' own records, and the series may have further members that aren't given here. A pair of members is compared in the methods that have both. The methods disagree on it if two put it in opposite orders, each by more than any stated margin, and it's otherwise too close to tell if one is within that margin. Signs are counted likewise. A percentage is null where the mean size is within the margin. Agreement between methods doesn't show that they're right.", "quantities": [{"quantity": "the thermal resistivity that 1e20 defects per cm³ add at 300 K, in m K/kW", "methods_and_checks": ["Each value is from VASP's force constants in that method, our T-matrix for one defect, and phono3py's Boltzmann equation, with our own sum over the three lowest branches. HSE06 and PBEsol take part of their force constants from r²SCAN, so the three aren't independent. Scattering by free carriers is left out, and for dopants that give them the measured added resistivity is typically four times r²SCAN's. For other impurities r²SCAN's is typically off by a factor of 1.6, either way. Both missed our pass mark of 1.5. Defects nearly always lower the conductivity, so the tally of signs says little here."], "members": [{"member": "4H-SiC", "note": "It's at 2a (0, 0, 0).", "r²SCAN": 3.22, "HSE06": 3.38, "PBEsol": 3.51}, {"member": "3C-SiC", "r²SCAN": 2.43, "HSE06": 2.53, "PBEsol": 2.52}], "agreement": {"all methods": {"on_each_member's_sign": {"agree": 2, "disagree": 0}, "on_each_pair's_order": {"agree": 1, "disagree": 0}}, "HSE06 against r²SCAN": {"on_each_member's_sign": {"agree": 2, "disagree": 0}, "on_each_pair's_order": {"agree": 1, "disagree": 0}, "mean_difference": 0.13, "mean_absolute_difference_as_percent_of_the_mean_size": 4.6, "mean_absolute_difference_in_changes_between_members_as_percent_of_their_mean_size": 7.6}, "PBEsol against r²SCAN": {"on_each_member's_sign": {"agree": 2, "disagree": 0}, "on_each_pair's_order": {"agree": 1, "disagree": 0}, "mean_difference": 0.19, "mean_absolute_difference_as_percent_of_the_mean_size": 6.7, "mean_absolute_difference_in_changes_between_members_as_percent_of_their_mean_size": 25.3}}}, {"quantity": "the fall in the conductivity, as a mean over directions, at 300 K with 1e20 defects per cm³, in per cent", "methods_and_checks": ["Each value is from VASP's force constants in that method, our T-matrix for one defect, and phono3py's Boltzmann equation, with our own sum over the three lowest branches. HSE06 and PBEsol take part of their force constants from r²SCAN, so the three aren't independent. Scattering by free carriers is left out, and for dopants that give them the measured added resistivity is typically four times r²SCAN's. For other impurities r²SCAN's is typically off by a factor of 1.6, either way. Both missed our pass mark of 1.5. Defects nearly always lower the conductivity, so the tally of signs says little here."], "members": [{"member": "4H-SiC", "note": "It's at 2a (0, 0, 0).", "r²SCAN": 57.0, "HSE06": 60.6, "PBEsol": 59.2}, {"member": "3C-SiC", "r²SCAN": 53.6, "HSE06": 56.7, "PBEsol": 53.8}], "agreement": {"margin": 1.0, "all methods": {"on_each_member's_sign": {"agree": 2, "disagree": 0}, "on_each_pair's_order": {"agree": 1, "disagree": 0}}, "HSE06 against r²SCAN": {"on_each_member's_sign": {"agree": 2, "disagree": 0}, "on_each_pair's_order": {"agree": 1, "disagree": 0}, "mean_difference": 3.35, "mean_absolute_difference_as_percent_of_the_mean_size": 6.1, "mean_absolute_difference_in_changes_between_members_as_percent_of_their_mean_size": 14.7}, "PBEsol against r²SCAN": {"on_each_member's_sign": {"agree": 2, "disagree": 0}, "on_each_pair's_order": {"agree": 1, "disagree": 0}, "mean_difference": 1.2, "mean_absolute_difference_as_percent_of_the_mean_size": 2.2, "mean_absolute_difference_in_changes_between_members_as_percent_of_their_mean_size": 58.8}}}, {"quantity": "the guest's mean stiffness against being moved alone, as a change in per cent from that of the atom that it replaces", "methods_and_checks": ["Each value is from VASP's force constants in that method, our T-matrix for one defect, and phono3py's Boltzmann equation, with our own sum over the three lowest branches. HSE06 and PBEsol take part of their force constants from r²SCAN, so the three aren't independent. Scattering by free carriers is left out, and for dopants that give them the measured added resistivity is typically four times r²SCAN's. For other impurities r²SCAN's is typically off by a factor of 1.6, either way. Both missed our pass mark of 1.5."], "members": [{"member": "4H-SiC", "note": "It's at 2a (0, 0, 0).", "r²SCAN": -81.0, "HSE06": -82.0, "PBEsol": -81.0}, {"member": "3C-SiC", "r²SCAN": -80.0, "HSE06": -81.0, "PBEsol": -80.0}], "agreement": {"margin": 2.0, "all methods": {"on_each_member's_sign": {"agree": 2, "disagree": 0}, "on_each_pair's_order": {"agree": 0, "disagree": 0, "too_close_to_tell": 1}}, "HSE06 against r²SCAN": {"on_each_member's_sign": {"agree": 2, "disagree": 0}, "on_each_pair's_order": {"agree": 0, "disagree": 0, "too_close_to_tell": 1}, "mean_difference": -1.0, "mean_absolute_difference_as_percent_of_the_mean_size": 1.2, "mean_absolute_difference_in_changes_between_members_as_percent_of_their_mean_size": null}, "PBEsol against r²SCAN": {"on_each_member's_sign": {"agree": 2, "disagree": 0}, "on_each_pair's_order": {"agree": 0, "disagree": 0, "too_close_to_tell": 1}, "mean_difference": 0.0, "mean_absolute_difference_as_percent_of_the_mean_size": 0.0, "mean_absolute_difference_in_changes_between_members_as_percent_of_their_mean_size": null}}}]}